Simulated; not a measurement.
{"title": "The resistivity that dilute N adds to ZrAl", "method": "Plane-wave PAW DFT in our DFT code, at 570 eV with a Fermi–Dirac smearing of 0.1 eV. In a small cell of 64 sites, r²SCAN relaxed each defect from one or more shaken starts with no symmetry, and the lowest end was searched for lower electronic and magnetic states in each functional but LAK, which is run without spin, and only where r²SCAN finds no moment. A moment that gains under 0.01 eV is dropped. That form, and up to two within 0.2 eV of it, were then relaxed with their symmetry held in a large cell of 192 sites at the crystal's own lattice, which chose between them. The resistivity is that of a lone defect in the infinite metal, to all orders in the large cell's self-consistent potential (on 3×3×3 k-points), and is averaged over its equivalent sites and orientations. One at.% is one defect for each 100 of the crystal's atoms. At the Zr site and the Al site, a separate search in that small cell began with the guest in holes beside the empty site, or in the place of an unlike neighbour that had moved onto it. A few of its lowest new ends were further starts, and were ranked in the large cell too. One is taken if it's lower by about 0.02 eV or more. At the Zr site and the Al site, a lower form of another sort, with the guest well off that site or a host atom off its own, is given separately, as a pair. Its gain is from the final runs, while the energies of the next lowest ends are the relaxations', so the two can differ. PBEsol, RPBE and LAK take the same structure, scaled to their own volume of the crystal. It's the cold, dilute limit, with no phonons, clusters or Kondo effect, and with no spin–orbit coupling unless that is named.", "our tests": "In our r²SCAN tests on about ten symmetric defects in six good metals, a denser mesh or a smearing of 0.04 eV changed the resistivity by at most 2%, and a cell of half the size by at most 4% (or 5% for one very weak scatterer). On 28 impurities' places, about twice as many fresh starts of the same kinds found nothing lower by more than about 0.01 eV, but other kinds of start often did. The functionals' spread is no bound on the error. Every guest between the sites also had a separate search, which began with it in a host atom's place. That found a lower form for about one in twelve, all in compounds, and their records give that form or tell of it. About half of all the guests between the sites also had a wider search in VASP, which led to a form lower than ours for about 4% of them, so some of the rest probably have one too. Where H, B, C, N, O, F, P, S, Cl or Ar stands for a host atom, it was also searched from farther off that site. That found a lower form or pair at about one site in five, as their records say. Other guests had that search only in a few roomy hosts. About 600 of the searched sites also had a wider search in VASP, which led to a still lower form or pair at about 4% of them, so some of the rest probably have one too.", "lab check": "This method passed its lab check on elemental metals. The main method differed from the measured residual resistivities of 67 solutes and vacancies, in 12 elemental metals, by 30% on average, where our limit for passing is 35%. The 6 vacancies were off by a factor of 1.6 on average (5 too high), and the 12 solutes in cobalt by a factor of 1.6 on average (11 too low). The worst was a magnetic solute, too low by a factor of 4.9 in r²SCAN, but within a quarter in three other functionals. The main method differed from 6 less certain values, among them Ru's only two, by a factor of 2.3 on average. We found no measurement for Rh, Ir or a compound.", "host": {"formula": "ZrAl", "structure": "CrB type", "space group": "Cmcm (63)", "a, b and c in r²SCAN, Å": [3.37, 10.904, 4.275]}, "defects": [{"defect": "N between the sites", "the added resistivity in the dilute limit, in µΩ·cm per at.%, as a mean over directions": {"r²SCAN": 15.0, "PBEsol": 15.1, "RPBE": 15.2, "LAK": 15.5}, "the methods' range, as % of their mean": 3, "that resistivity along each axis, in r²SCAN": {"a": 8.49, "b": 20.2, "c": 16.4}, "that resistivity from the small cell, in r²SCAN": {"relaxed": 14.9}, "the relaxed defect, in r²SCAN": {"nearest atoms' distances from it, Å (and those of their sites in the perfect crystal)": ["2 Al at 2.08 (2.09)", "2 Zr at 2.20 (2.16)", "2 Zr at 2.30 (2.39)"], "largest move of a host atom, Å": 0.09, "swelling of the crystal at a fixed number of sites, Å³, from the stress": 0.5}, "search": {"starts": 7, "of which ended in this form": 4, "next lowest ends, in r²SCAN": [{"eV higher, in the small cell": 1.25, "nearest atoms": {"Al": 1, "Zr": 3}, "shortest distance, Å": 1.93}, {"eV higher, in the small cell": 1.52, "nearest atoms": {"Zr": 2, "Al": 4}, "shortest distance, Å": 2.11}]}}, {"defect": "N beside a vacancy on the Zr site", "the added resistivity in the dilute limit, in µΩ·cm per at.%, as a mean over directions": {"r²SCAN": 52.3, "PBEsol": 52.7, "RPBE": 52.8, "LAK": 52.5}, "the methods' range, as % of their mean": 1, "that resistivity along each axis, in r²SCAN": {"a": 22.8, "b": 75.6, "c": 58.6}, "that resistivity from the small cell, in r²SCAN": {"relaxed": 51.9, "with the host's atoms left on their sites": 49.1}, "the relaxed defect, in r²SCAN": {"nearest atoms' distances from it, Å (and those of their sites in the perfect crystal)": ["1 Al at 1.99 (2.04)", "1 Al at 2.06 (2.01)", "2 Zr at 2.15 (2.14)", "1 Zr at 2.32 (2.47)"], "largest move of a host atom, Å": 0.26, "distance from the site's middle, Å": 2.49, "swelling of the crystal at a fixed number of sites, Å³, from the stress": -3.6}, "search": {"starts": 11, "of which ended in this form": 1, "next lowest ends, in r²SCAN": [{"eV higher, in the large cell": 0.04, "nearest atoms": {"Al": 2, "Zr": 3}, "shortest distance, Å": 1.99}, {"eV higher, in the small cell": 0.41, "nearest atoms": {"Al": 1, "Zr": 3}, "shortest distance, Å": 1.89}, {"eV higher, in the small cell": 1.09, "nearest atoms": {"Al": 3, "Zr": 3}, "shortest distance, Å": 2.0}]}, "doubts": ["Some of these results are doubtful; see the notes after them."], "notes_on_the_results": {"doubts": ["In r²SCAN it's only metastable, since the same atoms are 0.56 eV lower as a pair: N in a hole 3.7 Å from a vacancy on the Zr site."]}}, {"defect": "N bound to a vacancy on the Al site", "the added resistivity in the dilute limit, in µΩ·cm per at.%, as a mean over directions": {"r²SCAN": 64.3, "PBEsol": 66.9, "RPBE": 65.1, "LAK": 61.4}, "the methods' range, as % of their mean": 9, "that resistivity along each axis, in r²SCAN": {"a": 23.9, "b": 89.4, "c": 79.5}, "that resistivity from the small cell, in r²SCAN": {"relaxed": 61.7, "with the host's atoms left on their sites": 29.4}, "the relaxed defect, in r²SCAN": {"nearest atoms' distances from it, Å (and those of their sites in the perfect crystal)": ["1 Zr at 2.09 (1.81)", "4 Zr at 2.29 (2.73)"], "largest move of a host atom, Å": 0.48, "distance from the site's middle, Å": 1.13, "swelling of the crystal at a fixed number of sites, Å³, from the stress": -4.8}, "search": {"starts": 7, "of which ended in this form": 4, "next lowest ends, in r²SCAN": [{"eV higher, in the small cell": 1.06, "nearest atoms": {"Al": 1, "Zr": 2}, "shortest distance, Å": 1.9}, {"eV higher, in the small cell": 1.64, "nearest atoms": {"Al": 1, "Zr": 5}, "shortest distance, Å": 2.1}, {"eV higher, in the small cell": 2.61, "nearest atoms": {"Al": 2, "Zr": 3}, "shortest distance, Å": 2.03}]}, "doubts": ["Some of these results are doubtful; see the notes after them."], "notes_on_the_results": {"doubts": ["Even the large cell's outer half moves by 0.03 Å (rms), where under 0.01 is usual, so the defect's resistivity and energy may depend on the cell.", "In r²SCAN it's only metastable, since the same atoms are 0.13 eV lower as a pair: N in a hole 2.2 Å from a vacancy on the Al site."]}}], "lower pairs": [{"defect": "N in a hole 3.7 Å from a vacancy on the Zr site", "the added resistivity in the dilute limit, in µΩ·cm per at.%, as a mean over directions": {"r²SCAN": 51.1, "PBEsol": 50.3, "RPBE": 51.2, "LAK": 52.3}, "the methods' range, as % of their mean": 4, "its energy less that of N beside a vacancy on the Zr site, which has the same atoms, eV": {"r²SCAN": -0.56, "PBEsol": -0.58, "RPBE": -0.46}, "that resistivity along each axis, in r²SCAN": {"a": 23.9, "b": 67.5, "c": 61.8}, "that resistivity from the small cell, in r²SCAN": {"relaxed": 49.9, "with the host's atoms left on their sites": 47.8}, "the relaxed defect, in r²SCAN": {"nearest atoms' distances from it, Å (and those of their sites in the perfect crystal)": ["2 Al at 2.02 (2.07)", "2 Zr at 2.21 (2.15)", "2 Zr at 2.34 (2.42)"], "largest move of a host atom, Å": 0.21, "distance from the site's middle, Å": 3.72, "swelling of the crystal at a fixed number of sites, Å³, from the stress": -4.8}, "search": {"starts": 14, "of which ended in this form": 1, "next lowest ends, in r²SCAN": [{"eV higher, in the large cell": 0.02, "nearest atoms": {"Al": 1, "Zr": 4}, "shortest distance, Å": 2.08}, {"eV higher, in the large cell": 0.02, "nearest atoms": {"Al": 1, "Zr": 4}, "shortest distance, Å": 2.08}, {"eV higher, in the large cell": 0.55, "nearest atoms": {"Al": 2, "Zr": 3}, "shortest distance, Å": 1.99}]}, "doubts": ["Some of these results are doubtful; see the notes after them."], "notes_on_the_results": {"doubts": ["Another form lies within 0.04 eV, and may be the real one."]}}, {"defect": "N in a hole 2.2 Å from a vacancy on the Al site", "the added resistivity in the dilute limit, in µΩ·cm per at.%, as a mean over directions": {"r²SCAN": 32.3, "PBEsol": 33.9, "RPBE": 33.1, "LAK": 32.1}, "the methods' range, as % of their mean": 5, "its energy less that of N bound to a vacancy on the Al site, which has the same atoms, eV": {"r²SCAN": -0.13, "PBEsol": -0.06, "RPBE": -0.08}, "that resistivity along each axis, in r²SCAN": {"a": 13.4, "b": 45.6, "c": 37.9}, "that resistivity from the small cell, in r²SCAN": {"relaxed": 31.8, "with the host's atoms left on their sites": 30.1}, "the relaxed defect, in r²SCAN": {"nearest atoms' distances from it, Å (and those of their sites in the perfect crystal)": ["1 Al at 2.08 (2.11)", "2 Zr at 2.14 (2.17)", "1 Zr at 2.24 (2.37)", "1 Zr at 2.28 (2.31)"], "largest move of a host atom, Å": 0.12, "distance from the site's middle, Å": 2.17, "swelling of the crystal at a fixed number of sites, Å³, from the stress": -3.5}, "search": {"starts": 8, "of which ended in this form": 1, "next lowest ends, in r²SCAN": [{"eV higher, in the large cell": 0.11, "nearest atoms": {"Zr": 5}, "shortest distance, Å": 2.09}]}}], "where it sits": {"about": "Each place's energy over the lowest one's, in eV, with any host atom that it replaces returned to the crystal. Vibrations are left out, and this doesn't say how much dissolves. The energies depend on the host's chemical potentials, and are given at the two outer bounds, where one of its own point defects costs nothing. A compound that forms a second phase first can stop an eV or more short of either. A functional is left out if those defects lack it, or if in it they would form by themselves. A place that is lowest at both bounds is lowest at any composition, and otherwise these don't settle it.", "at the bound that is rich in Zr": {"between the sites": {"r²SCAN": 0.0, "PBEsol": 0.0, "RPBE": 0.0}, "beside a vacancy on the Zr site": {"r²SCAN": 3.93, "PBEsol": 3.82, "RPBE": 3.51}, "bound to a vacancy on the Al site": {"r²SCAN": 1.06, "PBEsol": 1.2, "RPBE": 0.92}, "in a hole 3.7 Å from a vacancy on the Zr site": {"r²SCAN": 3.36, "PBEsol": 3.24, "RPBE": 3.06}, "in a hole 2.2 Å from a vacancy on the Al site": {"r²SCAN": 0.93, "PBEsol": 1.14, "RPBE": 0.83}}, "at the bound that is rich in Al": {"between the sites": {"r²SCAN": 0.0, "PBEsol": 0.0, "RPBE": 0.0}, "beside a vacancy on the Zr site": {"r²SCAN": 2.59, "PBEsol": 2.68, "RPBE": 2.33}, "bound to a vacancy on the Al site": {"r²SCAN": 2.4, "PBEsol": 2.34, "RPBE": 2.1}, "in a hole 3.7 Å from a vacancy on the Zr site": {"r²SCAN": 2.02, "PBEsol": 2.1, "RPBE": 1.87}, "in a hole 2.2 Å from a vacancy on the Al site": {"r²SCAN": 2.26, "PBEsol": 2.28, "RPBE": 2.02}}, "halfway between those": {"between the sites": {"r²SCAN": 0.0, "PBEsol": 0.0, "RPBE": 0.0}, "beside a vacancy on the Zr site": {"r²SCAN": 3.26, "PBEsol": 3.25, "RPBE": 2.92}, "bound to a vacancy on the Al site": {"r²SCAN": 1.73, "PBEsol": 1.77, "RPBE": 1.51}, "in a hole 3.7 Å from a vacancy on the Zr site": {"r²SCAN": 2.69, "PBEsol": 2.67, "RPBE": 2.46}, "in a hole 2.2 Å from a vacancy on the Al site": {"r²SCAN": 1.59, "PBEsol": 1.71, "RPBE": 1.42}}}, "series": ["The resistivity of N between the sites in conductors for wiring", "The resistivity of foreign atoms between the sites of ZrAl", "The resistivity of N in place of an atom in conductors for wiring", "The resistivity of foreign atoms on the Zr site of ZrAl", "The resistivity of foreign atoms on the Al site of ZrAl", "The resistivity of N paired with a vacancy or a displaced atom in conductors for wiring"], "structures, in r²SCAN": {"crystal": {"primitive vectors, Å": [[3.3703, 0.0, 0.0], [0.0, 0.0, 4.2747], [1.6852, -5.4522, 0.0]], "atoms, Å": ["Zr 3.3703 -1.7376 3.206", "Zr 1.6852 -3.7146 1.0687", "Al 3.3703 -4.6778 3.206", "Al 1.6852 -0.7744 1.0687"], "supercell, in primitive vectors": [[0, -4, 0], [2, -2, 2], [-4, 2, 2]]}, "N between the sites": {"place in the crystal, Å": [1.685, -3.437, 3.206], "nearest atoms, from there": ["N 0 0 0", "Al 1.684 -1.213 0", "Al -1.684 -1.213 0", "Zr 0 -0.267 2.185", "Zr 0 -0.267 -2.185", "Zr 1.615 1.642 0", "Zr -1.615 1.642 0", "Al 0 2.709 2.172", "Al 0 2.709 -2.172", "Zr 0 -3.821 0", "Al -1.654 -2.788 2.141", "Al -1.654 -2.788 -2.141", "Al 1.654 -2.788 -2.141", "Al 1.654 -2.788 2.141", "Zr 3.373 -0.289 -2.135", "Zr 3.373 -0.289 2.135", "Zr -3.373 -0.289 2.135", "Zr -3.373 -0.289 -2.135", "Al 0 4.197 0", "Al 3.364 2.654 -2.127", "Al 3.364 2.654 2.127", "Al -3.364 2.654 2.127", "Al -3.364 2.654 -2.127", "Al 1.716 -1.248 4.289", "Al 1.716 -1.248 -4.289", "Al -1.716 -1.248 4.289", "Al -1.716 -1.248 -4.289"]}, "N beside a vacancy on the Zr site": {"place in the crystal, Å": [3.37, -1.738, 3.206], "nearest atoms, from there": ["N 1.704 -1.821 0", "Al -1.436 0.913 2.07", "Al -1.436 0.913 -2.07", "Al -0.057 -2.758 0", "Al 1.519 0.976 -2.143", "Al 1.519 0.976 2.143", "Al 1.548 2.499 0", "Al -1.541 2.519 0", "Zr 3.218 -0.068 0", "Zr -3.316 0.011 0", "Zr 1.695 -1.963 -2.145", "Zr 1.695 -1.963 2.145", "Zr -1.737 -2.006 2.22", "Zr -1.737 -2.006 -2.22", "Zr 0.007 3.56 -2.227", "Zr 0.007 3.56 2.227", "Zr -0.007 0 4.378", "Zr -0.007 0 -4.378", "Al -3.34 -2.937 0", "Al 3.427 -2.943 0", "Al 0.023 -4.458 -2.129", "Al 0.023 -4.458 2.129", "Zr -3.319 3.417 2.09", "Zr -3.319 3.417 -2.09", "Al 0.01 -2.939 4.296", "Al 0.01 -2.939 -4.296"]}, "N bound to a vacancy on the Al site": {"place in the crystal, Å": [3.37, -4.678, 3.206], "nearest atoms, from there": ["N 0 1.129 0", "Zr 1.52 0.879 -1.697", "Zr 1.52 0.879 1.697", "Zr -1.52 0.879 1.697", "Zr -1.52 0.879 -1.697", "Al 0 -1.618 -2.109", "Al 0 -1.618 2.109", "Zr -1.706 -2.523 0", "Zr 1.706 -2.523 0", "Zr 0 3.218 0", "Al 3.566 -0.042 0", "Al -3.566 -0.042 0", "Al 0 0.02 4.158", "Al 0 0.02 -4.158", "Al -3.365 -1.546 2.121", "Al -3.365 -1.546 -2.121", "Al 3.365 -1.546 -2.121", "Al 3.365 -1.546 2.121", "Zr 3.457 2.943 0", "Zr -3.457 2.943 0", "Al 1.771 3.896 -2.115", "Al 1.771 3.896 2.115", "Al -1.771 3.896 2.115", "Al -1.771 3.896 -2.115", "Zr 0 -4.517 -2.147", "Zr 0 -4.517 2.147"]}, "N in a hole 3.7 Å from a vacancy on the Zr site": {"place of the site that lost its atom, Å": [3.37, -1.738, 3.206], "nearest atoms, from there": ["Al 1.487 0.93 -2.087", "Al 1.487 0.93 2.087", "Al -1.487 0.93 2.087", "Al -1.487 0.93 -2.087", "Al 0 -2.939 0", "Al -1.643 2.54 0", "Al 1.643 2.54 0", "Zr 3.361 0.025 0", "Zr -3.361 0.025 0", "Zr 1.692 -1.988 -2.161", "Zr 1.692 -1.988 2.161", "Zr -1.692 -1.988 2.161", "Zr -1.692 -1.988 -2.161", "N 0 3.718 0", "Zr 0 3.539 -2.204", "Zr 0 3.539 2.204", "Zr 0 0.002 4.365", "Zr 0 0.002 -4.365", "Al 3.337 -2.929 0", "Al -3.337 -2.929 0", "Al 0 -4.484 -2.134", "Al 0 -4.484 2.134", "Al 0 -2.938 4.277", "Al 0 -2.938 -4.277", "Zr -1.611 5.409 0", "Zr 1.611 5.409 0"]}, "N in a hole 2.2 Å from a vacancy on the Al site": {"place of the site that lost its atom, Å": [3.37, -4.678, 3.206], "nearest atoms, from there": ["N -1.724 1.317 0", "Al 0.025 -1.526 -2.13", "Al 0.025 -1.526 2.13", "Zr -1.654 0.939 2.109", "Zr -1.654 0.939 -2.109", "Zr -0.084 2.848 0", "Zr 1.695 0.94 -2.125", "Zr 1.695 0.94 2.125", "Zr 1.676 -2.48 0", "Zr -1.643 -2.512 0", "Al -3.386 0.064 0", "Al 3.432 -0.007 0", "Al -3.33 -1.541 2.128", "Al -3.33 -1.541 -2.128", "Al 0.029 -0.014 4.277", "Al 0.029 -0.014 -4.277", "Al 3.368 -1.553 -2.132", "Al 3.368 -1.553 2.132", "Zr 3.332 2.907 0", "Zr -3.34 2.927 0", "Al 1.648 3.884 -2.128", "Al 1.648 3.884 2.128", "Al -1.675 3.945 2.169", "Al -1.675 3.945 -2.169", "Zr -0.002 -4.478 -2.132", "Zr -0.002 -4.478 2.132"]}}, "run_times": ["r²SCAN relaxation of the perfect crystal in our DFT code (4 atoms): 30 s on 8 vCPUs (AMD EPYC).", "r²SCAN relaxations from several starts, without symmetry, in our DFT code, 7 runs (64 to 65 atoms): 420 to 4,524 s each on 16 vCPUs (AMD EPYC, Intel Xeon, Intel Xeon 6975P-C).", "r²SCAN search for lower electronic states in our DFT code, 5 runs (64 to 65 atoms): 250 to 512 s each on 16 vCPUs (AMD EPYC, Intel Xeon, Intel Xeon 6975P-C).", "PBEsol stresses of the perfect crystal, for its volume, in our DFT code (4 atoms): 72 s on 8 vCPUs (AMD EPYC).", "PBEsol search for lower electronic states in our DFT code, 5 runs (64 to 65 atoms): 107 to 297 s each on 16 vCPUs (AMD EPYC, AMD EPYC 9R45, Intel Xeon 6975P-C).", "RPBE stresses of the perfect crystal, for its volume, in our DFT code (4 atoms): 73 s on 8 vCPUs (AMD EPYC).", "RPBE search for lower electronic states in our DFT code, 5 runs (64 to 65 atoms): 175 to 577 s each on 16 vCPUs (AMD EPYC, Intel Xeon, Intel Xeon 6975P-C).", "r²SCAN relaxation in our DFT code, 7 runs (192 to 193 atoms): 325 to 1,155 s each on 16 vCPUs (AMD EPYC, Intel Xeon 6975P-C, Intel Xeon Platinum 8488C).", "r²SCAN residual resistivity in our DFT code, 14 runs (64 to 193 atoms): 79 to 906 s each on 16 vCPUs (AMD EPYC, Intel Xeon, Intel Xeon 6975P-C, Intel Xeon Platinum 8488C).", "PBEsol residual resistivity in our DFT code, 4 runs (192 to 193 atoms): 287 to 700 s each on 16 vCPUs (AMD EPYC, Intel Xeon 6975P-C, Intel Xeon Platinum 8488C).", "RPBE residual resistivity in our DFT code, 4 runs (192 to 193 atoms): 267 to 1,037 s each on 16 vCPUs (AMD EPYC, Intel Xeon, Intel Xeon 6975P-C).", "LAK stresses of the perfect crystal, for its volume, in our DFT code (4 atoms): 68 s on 8 vCPUs (AMD EPYC).", "LAK residual resistivity in our DFT code, in which at least one calculation stopped for want of memory, 3 runs: 220 to 469 s each on 16 vCPUs (AMD EPYC, Intel Xeon 6975P-C).", "LAK residual resistivity in our DFT code, 3 runs (192 to 193 atoms): 25 to 30 s each on one H100.", "r²SCAN single point on the perfect supercell in our DFT code, 2 runs (64 to 192 atoms): 23 to 115 s each on 16 vCPUs (AMD EPYC, AMD EPYC 9755).", "PBEsol single point on the perfect supercell in our DFT code (192 atoms): 64 s on 16 vCPUs (AMD EPYC).", "RPBE single point on the perfect supercell in our DFT code (192 atoms): 36 s on 16 vCPUs (AMD EPYC).", "r²SCAN stresses of the perfect crystal, for its volume, in our DFT code (4 atoms): 65 s on 8 vCPUs (AMD EPYC).", "LAK residual resistivity in our DFT code, 2 runs (192 atoms): 406 to 997 s each on 16 vCPUs (AMD EPYC, AMD EPYC 9755).", "r²SCAN relaxation in our DFT code, in which at least one calculation stopped for want of memory: 705 s on 16 vCPUs (Intel Xeon).", "r²SCAN relaxation in our DFT code (192 atoms): 33 s on one H100.", "PBEsol residual resistivity in our DFT code, in which at least one calculation stopped for want of memory: 327 s on 16 vCPUs (AMD EPYC).", "PBEsol residual resistivity in our DFT code (192 atoms): 26 s on one H100.", "RPBE residual resistivity in our DFT code, in which at least one calculation stopped for want of memory: 359 s on 16 vCPUs (Intel Xeon).", "RPBE residual resistivity in our DFT code (192 atoms): 27 s on one H100."]}